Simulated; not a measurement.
{"formula": "In2AlN3", "space_group": "Cmc2_1", "property": "surface energy and band edges", "of": {"face": "(3 1 0)", "termination": "N, with In at 0.12 Å beneath it as cut"}, "method": {"name": "r²SCAN on a slab, with HSE06 for the band edges that are marked so", "program": "dft", "known_error": "In our tests on ten faces, ionisation energies were on average 0.4 eV off in HSE06 and 0.8 in r²SCAN, and up to 1.1 and 1.7 too low (MgO), and seven faces' affinities 0.3 and 0.4 eV off on average, and up to 0.9 and 1.2; the surface energy is untested."}, "notes": ["The band edges are the crystal's own, and leave out the face's states in the gap.", "The cut breaks 7.2 In–N (2.16 to 2.17 Å) and 3.6 Al–N (1.89 Å) bonds per nm², for the two new faces together.", "The slab is bare and stoichiometric. A learned potential (PET-OMat) chose its cut and starting positions, from which r²SCAN relaxed it, with its middle held. A reconstruction may have been missed.", "The remaining notes are on the crystal's structure and ground state.", "The gap in r²SCAN is typically 20 to 30% too narrow, by our tests."], "values": {"surface_energy_J_per_m2": 1.72, "ionisation_energy_eV": 5.66, "electron_affinity_eV": 4.3, "ionisation_energy_hse06_eV": 6.05, "electron_affinity_hse06_eV": 3.99, "gap_at_face_eV": 1.09, "filled_surface_states_above_valence_top_eV": 0.27, "tensile_surface_stress_averaged_over_directions_N_per_m": -1.3, "outer_atoms_move_out_from_slab_middle_A": {"N": 0.02}}, "structure": {"cell": {"a": 10.206, "b": 5.874, "c": 5.442}, "sites": [["In", "8b", 0.1619, 0.1736, 0], ["Al", "4a", 0, 0.341, 0.4976], ["N", "4a", 0, 0.3681, 0.1487], ["N", "8b", 0.1512, 0.1817, 0.601]], "relaxed_in": "r²SCAN", "starting_structure": "a calculated one from the Alexandria database", "slab": {"atoms": 72, "thickness_A": 17.7, "surface_cell": {"a": 5.44, "b": 10.18, "gamma": 90.0}}}, "ground_state": {"method": "r²SCAN", "program": "dft", "energy_above_hull_meV_per_atom": 12, "magnetic_order": "none"}, "run_times": {"this_property": ["The learned potential PET-OMat, first guess at the structure, which DFT may not use (12 atoms): 8 s on 4 vCPUs (AMD EPYC).", "The learned potential PET-OMat, screening and relaxations of candidate slabs, 4 runs (at most 128 atoms): from 81 s (1 face) to 6.6 min (12 faces) on 16 vCPUs, summing to 11 min.", "r²SCAN relaxation in a fixed cell (36 atoms, 9 k-points, cell with vacuum, 4 steps): 26 s on 4 vCPUs (AMD EPYC).", "r²SCAN relaxation in a fixed cell, 5 runs (cell with vacuum): from 18 s (48 atoms, 9 k-points, 4 steps) to 31 s (72 atoms, 6 k-points, 6 steps) on 16 vCPUs (AMD EPYC), summing to 1.9 min.", "r²SCAN single point, 9 runs: from 7 s (12 atoms, 80 k-points) to 59 s (36 atoms, 16 k-points, cell with vacuum) on 4 vCPUs, summing to 3.5 min.", "r²SCAN single point, 12 runs: from 17 s (48 atoms, 16 k-points, cell with vacuum) to 4.0 min (72 atoms, 60 k-points, cell with vacuum) on 16 vCPUs (AMD EPYC), summing to 9.8 min.", "r²SCAN single point with band energies, 3 runs (cell with vacuum): from 44 s (48 atoms, 16 k-points, bands at 28 k-points) to 73 s (48 atoms, 16 k-points, bands at 38 k-points) on 16 vCPUs (AMD EPYC), summing to 3.0 min.", "r²SCAN single point with band energies, 2 runs (12 atoms, bands at 1 k-point): 8 s (48 k-points) and 10 s (90 k-points) on 4 vCPUs (AMD EPYC).", "HSE06 single point with band energies (12 atoms, 90 k-points, bands at 1 k-point): 49 s on 16 vCPUs (Intel Xeon).", "HSE06 single point, 3 runs (cell with vacuum): from 4.4 min (36 atoms, 9 k-points) to 12 min (48 atoms, 6 k-points) on 16 vCPUs (AMD EPYC), summing to 22 min.", "Together these used 13 vCPU-hours.", "These runs were for 5 cuts of its faces together."]}}